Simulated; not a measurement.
{"formula": "Ba2Ti7O16", "space_group": "R-3", "property": "Seebeck coefficient against doping and temperature", "of": {"carriers": "electrons"}, "method": {"name": "Boltzmann equation at a constant relaxation time, on HSE06's bands with spin–orbit coupling, as our own script fitted them to its levels and r²SCAN's", "program": "The DFT code and BoltzTraP2 26.3.1", "known_error": "In our only tests with gaps over 1 eV in r²SCAN, on three oxides and TiCoSb, whose gaps reach 2.2 eV, it fell short of all 14 measured coefficients, typically by a third. Our checks add no k-points between the lines that a note describes, so a value can occasionally be off by several times what they show, above all where many bands cross near an edge, as in a supercell."}, "notes": ["Each mass is that of one parabolic band with as many electrons and the same conductivity or Seebeck coefficient.", "The values without an axis are for grains of all orientations side by side.", "While one sign of carrier conducts, the coefficient depends on how the relaxation time changes with energy, and not on its length. The second set of values has scattering in proportion to the density of states, which in doped crystals missed measurements by more, nearly always falling short, and sometimes had the wrong sign.", "Doping only moves the Fermi level in the static crystal's bands, which is crude at 10²¹ per cm³. Phonon drag and polarons are left out, and whether the crystal can be so doped or so heated isn't calculated.", "The remaining notes are on the crystal's structure and ground state.", "The gap in r²SCAN is typically 20 to 30% too narrow, by our tests."], "caution": "Some of these results are doubtful; see the notes after them.", "structure": {"cell": {"a": 6.168, "c": 25.366}, "sites": [["Ba", "6c", 0, 0, 0.3337], ["Ti", "3a", 0, 0, 0], ["Ti", "18f", 0.0021, 0.3681, 0.8818], ["O", "6c", 0, 0, 0.2301], ["O", "6c", 0, 0, 0.436], ["O", "18f", 0.0057, 0.2589, 0.9526], ["O", "18f", 0.0161, 0.2803, 0.138]], "relaxed_in": "r²SCAN", "starting_structure": "a guess, made by putting other elements into a known structure and scaling its cell"}, "values": {"net_doping_per_cm3": [1e+18, 1e+19, 1e+20, 1e+21], "seebeck_coefficient_microvolt_per_K": {"300 K": [-805, -607, -408, -210], "600 K": [-854, -656, -458, -258], "900 K": [-877, -678, -480, -280]}, "seebeck_coefficient_with_scattering_by_density_of_states_microvolt_per_K": {"300 K": [-818, -620, -423, -232], "600 K": [-871, -673, -474, -274], "900 K": [-886, -688, -489, -288]}, "seebeck_coefficient_by_axis_microvolt_per_K": {"a": {"300 K": [-779, -581, -382, -186], "600 K": [-838, -640, -441, -244], "900 K": [-866, -668, -469, -270]}, "c": {"300 K": [-834, -636, -437, -234], "600 K": [-867, -669, -470, -269], "900 K": [-884, -686, -487, -287]}}, "conductivity_over_relaxation_time_1e18_per_ohm_m_s": {"300 K": [0.0044, 0.044, 0.44, 4.2], "600 K": [0.004, 0.04, 0.39, 3.9], "900 K": [0.0037, 0.037, 0.37, 3.6]}, "conductivity_over_relaxation_time_by_axis_1e18_per_ohm_m_s": {"a": {"300 K": [0.0035, 0.035, 0.35, 3.1], "600 K": [0.0026, 0.026, 0.26, 2.5], "900 K": [0.0023, 0.023, 0.23, 2.2]}, "c": {"300 K": [0.0063, 0.063, 0.63, 6.5], "600 K": [0.0066, 0.066, 0.66, 6.6], "900 K": [0.0064, 0.064, 0.64, 6.4]}}, "fermi_level_above_the_conduction_band_bottom_eV": {"300 K": [-0.19, -0.13, -0.07, 0.0], "600 K": [-0.42, -0.3, -0.18, -0.05], "900 K": [-0.66, -0.48, -0.3, -0.11]}, "conductivity_mass_in_electron_masses": {"300 K": [6.4, 6.4, 6.4, 6.6], "600 K": [7.1, 7.1, 7.1, 7.2], "900 K": [7.7, 7.7, 7.7, 7.8]}, "seebeck_mass_in_electron_masses": {"300 K": [11, 11, 11, 11], "600 K": [8.2, 8.2, 8.1, 7.8], "900 K": [6.5, 6.5, 6.5, 6.2]}, "highest_power_factor_over_relaxation_time_1e10_W_per_m_K2_s": {"300 K": 19, "600 K": 26, "900 K": 28}, "doping_at_that_power_factor_per_cm3": {"300 K": 1e+21, "600 K": 1e+21, "900 K": 1e+21}, "seebeck_coefficient_at_that_power_factor_microvolt_per_K": {"300 K": -210, "600 K": -258, "900 K": -280}, "gap_of_these_bands_eV": 3.99}, "ground_state": {"method": "r²SCAN", "program": "dft", "energy_above_hull_meV_per_atom": 146, "magnetic_order": "none"}, "notes_on_the_results": {"notes": ["The electrons are so heavy that they may hop rather than move in bands, which the calculation assumes.", "The bands are r²SCAN's, corrected by a fit to HSE06's own levels at 34 k-points. Near the edges the fit misses a point that is left out of it by about 2 meV, on average.", "The bands have a gap of 3.99 eV, against a gap of 2.85 eV in r²SCAN with spin–orbit coupling.", "Within 0.3 eV of their bottom, the conduction bands have minima at a point near k = (0.62, −0.32, 0.65) (2 valleys), at a point near k = (0.26, −0.04, 1.35) (one valley, 0.01 eV higher) and at the zone-boundary point k = (0, 0, 1.5) (one valley, 0.04 eV higher). Here k is in the reciprocal axes of the conventional cell. Valleys with a barrier of under 15 meV between them count as one. Where two bands cross, the interpolation can make the crossing look like a valley.", "The sums count the calculated bands' states within 1.2 eV of the band edges, with BoltzTraP2's limit on the Fermi function's argument (fd._FD_XMAX) set to 60. For the second set, our script finds the mean squared velocity at each energy in bins of 0.005 meV, on up to eight randomly shifted k-meshes.", "BoltzTraP2 interpolated the bands from 514 k-points that symmetry leaves distinct, and misses further points near the edges by about 1 meV. The crystal's lattice planes lie up to 8.5 Å apart, so each k-point near a band edge was put on a line of 16 across the zone, at right angles to those planes. As a check, the sums were repeated with lines of half as many, and with a Fourier series that is smoother from one line to the next, each time with other random shifts. That changes the given tables of Seebeck coefficients and conductivities by 1% or less, with a coefficient's size taken as at least 86 μV/K and at most 500.", "The highest power factor is sought among the dopings of 10¹⁷ to 10²¹ per cm³ that give the coefficient the carriers' own sign, and leave the Fermi level within 0.5 eV of the gap. At 300, 600 and 900 K it is still rising at one of those limits."]}, "run_times": {"this_property": ["r²SCAN+SOC single point with band energies, 6 runs (25 atoms, 32 k-points): from 9 s (bands at 4 k-points) to 49 s (bands at 55 k-points) on 16 vCPUs (AMD EPYC), summing to 3.3 min.", "Gaussian-process model of a hybrid's correction to the bands, 3 runs: 1 to 3 s each on 4 vCPUs (AMD EPYC), summing to 6 s.", "HSE06+SOC single point with band energies, 4 runs (25 atoms, 16 k-points, light settings): from 97 s to 1.9 min (both of those: bands at 6 k-points) on 32 vCPUs (AMD EPYC), summing to 7.3 min.", "r²SCAN+SOC single point with band energies, 5 runs (25 atoms, 32 k-points, bands at 66 k-points): 42 s to 6.5 min each on 16 vCPUs (Intel Xeon), summing to 14 min.", "BoltzTraP2, band interpolation and Boltzmann transport, 3 runs (25 atoms, 26 bands): from 36 s (258 irreducible k-points) to 45 s (514 irreducible k-points) on 4 vCPUs (AMD EPYC), summing to 2.0 min.", "BoltzTraP2, band interpolation and search for valleys (25 atoms, 26 bands, 190 irreducible k-points): 3 s on 4 vCPUs (AMD EPYC).", "Together these used 8.5 vCPU-hours."]}}